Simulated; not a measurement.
{"formula": "LiCeCl5", "space_group": "C2/c", "property": "refractive index and optical absorption", "method": {"name": "r²SCAN+rVV10 by independent particles, moved to HSE06's gap, without excitons, local fields, phonons or spin–orbit coupling", "program": "dft", "known_error": "In our tests on 54 crystals with direct gaps over 1.2 eV, it missed the refractive index measured below the gap by 3% on average, while Abbe numbers were about a quarter too high, and absorption near the edge was often only half the measured."}, "notes": ["r²SCAN+rVV10 misplaces the f levels of Ce, so the transitions from or to them are unreliable.", "The onsets share the error of HSE06's gap. In our three tests on gaps that end in an empty f level, HSE06 without spin–orbit coupling lay 0 to 1.1 eV above the measured optical gap.", "Coordinates of k are in the reciprocal axes of the conventional cell.", "The remaining notes are on the crystal's structure and ground state.", "The gap of a halide in r²SCAN+rVV10 is typically 25 to 35% too narrow, by our tests."], "caution": "Some of these results are doubtful; see the notes after them.", "structure": {"cell": {"a": 10.239, "b": 8.859, "c": 10.141, "beta": 117.9}, "sites": [["Li", "4e", 0, 0.1506, 0.25], ["Ce", "4c", 0.25, 0.25, 0], ["Cl", "4e", 0, 0.6747, 0.25], ["Cl", "8f", 0.1203, 0.3163, 0.1585], ["Cl", "8f", 0.1665, 0.0295, 0.4737]], "relaxed_in": "r²SCAN+rVV10", "starting_structure": "a calculated one from the Alexandria database"}, "values": {"refractive_index_at_long_wavelengths": 1.83, "electronic_permittivity": 3.36, "refractive_index_at_589_nm": 1.94, "refractive_index_at_589_nm_by_polarisation": {"at 57° from a": 1.86, "along b": 1.96, "at 29° from c": 1.98}, "birefringence_at_long_wavelengths": 0.092, "birefringence_at_589_nm": 0.117, "abbe_number": 8.3, "onset_of_direct_absorption_at_1_per_μm_eV": 2.97, "onset_above_band_gap_eV": 0.04, "onset_of_direct_absorption_at_10_per_μm_eV": 3.15, "direct_absorption_at_589_nm_per_μm": 0, "efficiency_of_an_ideal_solar_cell_0.5_μm_thick_by_direct_absorption_percent": 5.0}, "ground_state": {"method": "r²SCAN+rVV10", "program": "dft", "energy_above_hull_meV_per_atom": 73, "magnetic_order": "none"}, "notes_on_the_results": {"notes": ["Every transition is moved up by 1.23 eV, which makes the least direct gap 2.92 eV, as in HSE06. That is also its band gap.", "The transition across r²SCAN+rVV10's least direct gap, at the zone-boundary point k = (0.5, 0.5, −0.5), is forbidden or nearly so: its Kane energy 2|p|²/m is under 0.01 eV. No transition at that point up to 3.0 eV higher has a mean Kane energy of 1 eV.", "The polarisations' onsets lie close together: their spread, from where one reaches 1 per μm to where all do, is 0.02 eV.", "Up to 10 eV, the mean ε₂, smoothed by 0.1 eV, has peaks of 2.9 at 3.5 eV, 2.2 at 5.3 eV and 3.4 at 7.6 eV.", "Sunlight (AM1.5G) offers 2.3 mA/cm² above the band gap of 2.92 eV, of which a film 500 nm thick on a mirror, with no reflection at its front, absorbs 2.1. With only the radiative loss of a perfect absorber with that gap, a film's efficiency would be 5.0%.", "Spin–orbit coupling, which is left out, narrows the least direct gap by 0.16 eV, and may move the onsets by as much."]}, "run_times": {"this_property": ["HSE06 single point with band energies (14 atoms, 30 k-points, bands at 5 k-points): 3.3 min on 16 vCPUs (AMD EPYC).", "r²SCAN+rVV10 single point with independent-particle optics (14 atoms, 48 k-points, 146 bands, k·p interpolation between the k-points): 67 s on 4 vCPUs (AMD EPYC).", "r²SCAN+rVV10 single point with independent-particle optics (14 atoms, 48 k-points, 1 k-point for the optics, 51 empty bands): 59 s on 4 vCPUs (AMD EPYC).", "Together these used 61 vCPU-minutes."]}}